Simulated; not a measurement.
{"formula": "ZnCoCl4", "space_group": "C222_1", "property": "band gap", "method": {"name": "HSE06, without phonons or spin–orbit coupling", "program": "dft", "known_error": "In our tests on 44 magnetic insulators of 3d metals, HSE06 missed the measured gap, mostly an edge of absorption, by 0.7 eV on average, and was usually too wide."}, "notes": ["Excitations within a partly filled d shell can absorb light far below this gap.", "Coordinates of k are in the reciprocal axes of the conventional cell.", "The remaining notes are on the crystal's structure and ground state.", "r²SCAN+U+rVV10 can choose the wrong magnetic order, or give one to a crystal that really has none."], "structure": {"cell": {"a": 8.522, "b": 8.69, "c": 7.907}, "sites": [["Zn", "4b", 0, 0.1529, 0.25], ["Co", "4a", 0.3504, 0, 0], ["Cl", "8c", -0.0036, 0.2836, 0.4969], ["Cl", "8c", 0.2154, -0.0032, 0.2482]], "relaxed_in": "r²SCAN+U+rVV10 (U = 2.3 eV on Co)", "starting_structure": "a calculated one from the Alexandria database"}, "values": {"band_gap_eV": 4.49, "gap_type": "indirect", "valence_top_at": "zone-boundary point k = (0, 0, 0.5)", "conduction_bottom_at": "zone-boundary point k = (0, 1, 0.5)", "least_direct_gap_eV": 4.63, "least_direct_gap_at": "zone-boundary point k = (0, 0, 0.5)", "sizes_of_the_largest_moments_within_atomic_spheres_μB": {"Co": 2.61}}, "ground_state": {"method": "r²SCAN+U+rVV10", "program": "dft", "energy_above_hull_meV_per_atom": 50, "band_gap_eV": 3.44, "magnetic_order": "antiferromagnetic"}, "run_times": {"this_property": ["HSE06 single point with band energies (12 atoms, 3×3×3 k-mesh, bands at 5 k-points, spin-polarised): 23 s on 16 vCPUs (AMD EPYC)."]}}